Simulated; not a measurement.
{"formula": "RbLuO2", "space_group": "R-3m", "property": "point defect", "of": {"defect": "Cl on O's site"}, "method": {"name": "r²SCAN supercell at one k-point, searched from several starting structures in PBEsol, relaxed in VASP, given its energies by single points in our DFT code, corrected for its size, and set against HSE06's band edges", "program": "VASP 6.6.1 for the supercells' structures, with our DFT code for their energies, our DFT code for the band edges and the permittivity, and pydefect 0.10.1 for the correction", "known_error": "Twenty donors' levels were 0.15 eV from measured ones on average, but the seven deeper than 0.1 eV were 0.4 off and the worst 1.4; formation energies were 0.5 eV off for Schottky and Frenkel pairs, nearly all in halides, and a like calculation of neutral oxygen vacancies was 0.8 eV off. All those tests but the oxygen vacancies' had VASP's energies for the supercells, and not our DFT code's. The cells weren't relaxed again in our DFT code, which would usually change the energies only slightly."}, "notes": ["Charges from +1 to −1 were calculated, in a supercell of 48 atoms whose images lie 9.6 Å apart. There, at one mean-value k-point, away from Γ, VASP relaxed nine defect structures with PBEsol, and then, with r²SCAN, the best at each charge that the defect held. A relaxation stops, often at its first step in the second functional, once it is predicted to gain under 4 meV more in the first or 8 meV in the second, and that gain is counted. One that runs out of steps may have up to 50 meV left. The size correction (after Kumagai and Oba) uses a static permittivity of 9.8 to 16.7 by axis.", "The remaining notes are on the crystal's structure and ground state.", "The gap in r²SCAN is typically 20 to 30% too narrow, by our tests."], "caution": "Some of these results are doubtful; see the notes after them.", "values": {"host_band_gap_eV": 5.02, "stable_charges": [1, 0], "further_charges_may_be_stable": true, "transition_levels": [{"charges": "+1/0", "above_valence_band_eV": 4.98, "below_conduction_band_eV": 0.04, "kind": "shallow donor"}], "formation_energy_with_fermi_level_at_valence_band_top_eV": {"+1": -0.64, "0": 4.34}, "formation_energy_with_fermi_level_in_mid_gap_eV": 1.87, "growth_for_these_energies": {"favours_the_defect": "most", "chemical_potentials_from_elements_at_0_K_eV": {"Cl": -4.45, "O": -4.27}, "in_equilibrium_with": ["elemental Rb", "solid Lu₂O₃ from the Materials Project", "solid RbCl from the Materials Project"]}}, "structure": {"cell": {"a": 3.4, "c": 19.464}, "sites": [["Rb", "3a", 0, 0, 0], ["Lu", "3b", 0, 0, 0.5], ["O", "6c", 0, 0, 0.2246]], "relaxed_in": "r²SCAN", "starting_structure": "a measured one from the Crystallography Open Database"}, "ground_state": {"method": "r²SCAN", "program": "our DFT code", "energy_above_hull_meV_per_atom": 0, "magnetic_order": "none"}, "notes_on_the_results": {"notes": ["Aligned by the mean electrostatic potential, HSE06's valence-band top lies 0.94 eV below r²SCAN's, and its conduction-band bottom 0.29 eV above r²SCAN's, whose gap is 3.78 eV with the supercell's settings. Unless it is said below, a deep level stays put while those edges move, so its depth changes by that edge's shift.", "The formation energies and levels are from single points in our DFT code with r²SCAN, at the same k-point, on the structures that VASP relaxed: the perfect cell's and the defect's at a charge of +1. The elements' energies are our DFT code's too, as the chemical potentials are. The structures, the spins, the orbitals that decide which states count and the band masses are VASP's. So are r²SCAN's own gap and band edges above.", "The level (+1/0) is shallow: no deeper state of its electron was found by a search that began in PBEsol, and a hydrogen-like model with a calculated band mass of 0.55 free-electron masses binds it by roughly 0.038 eV.", "At a charge of +1, it has 3 Lu at 2.66 Å, 3 Rb at 2.90 Å and 3 O at 3.21 Å, where O had 3 Lu at 2.26 Å, 3 Rb at 2.89 Å and 3 O at 2.99 Å, and lies 0.3 Å off the site.", "At a charge of −1 the extra electrons spread widely from each of the search's usual starting structures that settled in PBEsol, whose conduction band lies too low. So three distorted starting structures were relaxed again at a k-point where that band lies 0.33 eV higher. None gave a settled structure with those electrons localised in the gap. A DX centre isn't ruled out.", "Cl₂ and O₂ are taken as no richer than at 1000 K and 1 bar, and all else is at 0 K. With the Fermi level less than 0.64 eV above the valence-band top its energy is below zero, so it would form until it had pushed the Fermi level back. The supercell's shape and volume were held, and the strain around this Cl reaches its images, so the formation energies may be too high or too low.", "Only the nearest neighbours are listed, so longer bonds may be left out. HSE06 often makes so wide a gap too narrow, by a few tenths of an eV or, in the widest, by over 2 eV, so levels may lie further from one edge or both than is given, and one just inside the true gap may be missed. The edges' error also passes into the formation energies of charged states, and of those with a shallow or localised carrier.", "Another form of this crystal is 2 meV per atom lower, so this one may be unstable to a distortion that this supercell can't hold."]}, "run_times": {"this_property": ["Our DFT code, r²SCAN single point (4 atoms, 196 k-points): 6 s on 4 vCPUs (Intel Xeon).", "Our DFT code, HSE06 single point with band energies (4 atoms, 100 k-points, bands at 1 k-point): 11 s on 16 vCPUs (Intel Xeon).", "Our DFT code, r²SCAN single point with band energies (4 atoms, 432 k-points, bands at 4 k-points): 5 s on 4 vCPUs (Intel Xeon).", "Our DFT code, r²SCAN DFPT Γ-point phonons, permittivity and Born charges with their ground state (4 atoms, 196 k-points, further k-points of its own for the field's response): 21 s on 4 vCPUs (AMD EPYC).", "pydefect, finite-size charge corrections, 8 runs: 1 to 2 s each on 4 vCPUs, summing to 14 s.", "Our DFT code, r²SCAN single point, 2 runs (48 atoms, 1 k-point): 14 s and 40 s (charged cell) on 4 vCPUs (Intel Xeon).", "Its runs, timed or not, include those on the perfect crystal, and any on an element, but not those behind its hull of competing phases."]}}